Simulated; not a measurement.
{"series": "insertion in a surface bond, as the reaction changes (crystal: AlN; face: (0001); cover of the other sites: H; other atom's group: H; at a surface Al atom, with one top atom in four uncovered)", "what_changes": "the reaction", "about": "These values are gathered from the members' own records, and the series may have further members that aren't given here. A pair of members is compared in the methods that have both. The methods disagree on it if two put it in opposite orders, each by more than any stated margin, and it's otherwise too close to tell if one is within that margin. Signs are counted likewise. A percentage is null where the mean size is within the margin. Agreement between methods doesn't show that they're right.", "quantities": [{"quantity": "the barrier from the lowest earlier minimum on the surface to the saddle, in eV"}, {"quantity": "the largest rise on the whole way from the reactants to the products, any desorption included, in eV"}, {"quantity": "the saddle's energy from the gas, in eV"}, {"quantity": "the adsorption energy, in eV", "methods_and_checks": ["Plane-wave PAW DFT on slabs in the DFT code, with no zero-point terms. A learned potential proposed the structures, r²SCAN+rVV10 converged them, and any other method is a single point on those. This sort of step hasn't been checked against measurements. Where 17 of our saddles' energies from the gas were set against experiments, mostly for small molecules on silicon and metals, r²SCAN+rVV10 was off by 0.38 eV on average (70% of their mean size), and too low in 16. On the same structures the error was 0.30 eV (55%) in rev-vdW-DF2, 0.28 eV (51%) in RPBE. RPBE has no dispersion term, so can put a state that dispersion binds, as it does a large adsorbed molecule, far too high. The methods' agreement is therefore also counted without it."], "members": [{"member": "AlCH₃(g) + NH₂* → NH(AlH(CH₃))*", "note": "Its own record lists a doubt. In its adsorbed state the surface is already a radical, so the gas has begun to react.", "r²SCAN+rVV10": -2.45, "HSE06-D3(BJ)": -2.28, "rev-vdW-DF2": -1.9, "RPBE": -1.51}, {"member": "GaCH₃(g) + NH₂* → NH(GaH(CH₃))*", "note": "Its own record lists a doubt. In its adsorbed state the surface is already a radical, so the gas has begun to react.", "r²SCAN+rVV10": -1.22, "HSE06-D3(BJ)": -1.09, "rev-vdW-DF2": -0.65, "RPBE": -0.2}, {"member": "GaCl(g) + NH₂* → NH(GaHCl)*", "note": "Its own record lists a doubt.", "r²SCAN+rVV10": -2.31, "HSE06-D3(BJ)": -2.46, "rev-vdW-DF2": -2.06, "RPBE": -1.34, "ωB97M-V": -2.17}, {"member": "GaH(g) + NH₂* → NH(GaH₂)*", "note": "Its own record lists a doubt.", "r²SCAN+rVV10": -2.82, "HSE06-D3(BJ)": -2.84, "rev-vdW-DF2": -2.4, "RPBE": -1.98, "ωB97M-V": -2.48}, {"member": "InCH₃(g) + NH₂* → NH(InH(CH₃))*", "note": "Its own record lists a doubt.", "r²SCAN+rVV10": -2.56, "HSE06-D3(BJ)": -2.68, "rev-vdW-DF2": -2.22, "RPBE": -1.68}], "agreement": {"margin": 0.03, "all methods but RPBE": {"on_each_member's_sign": {"agree": 5, "disagree": 0}, "on_each_pair's_order": {"agree": 9, "disagree": 1}}, "all methods": {"on_each_member's_sign": {"agree": 5, "disagree": 0}, "on_each_pair's_order": {"agree": 9, "disagree": 1}}, "HSE06-D3(BJ) against r²SCAN+rVV10": {"on_each_member's_sign": {"agree": 5, "disagree": 0}, "on_each_pair's_order": {"agree": 9, "disagree": 1}, "mean_difference": 0.002, "mean_absolute_difference_as_percent_of_the_mean_size": 5.2, "mean_absolute_difference_in_changes_between_members_as_percent_of_their_mean_size": 25.8}, "rev-vdW-DF2 against r²SCAN+rVV10": {"on_each_member's_sign": {"agree": 5, "disagree": 0}, "on_each_pair's_order": {"agree": 9, "disagree": 1}, "mean_difference": 0.426, "mean_absolute_difference_as_percent_of_the_mean_size": 18.8, "mean_absolute_difference_in_changes_between_members_as_percent_of_their_mean_size": 24.6}, "ωB97M-V against r²SCAN+rVV10": {"on_each_member's_sign": {"agree": 2, "disagree": 0}, "on_each_pair's_order": {"agree": 1, "disagree": 0}, "mean_difference": 0.24, "mean_absolute_difference_as_percent_of_the_mean_size": 9.4, "mean_absolute_difference_in_changes_between_members_as_percent_of_their_mean_size": 39.2}, "RPBE against r²SCAN+rVV10": {"on_each_member's_sign": {"agree": 5, "disagree": 0}, "on_each_pair's_order": {"agree": 10, "disagree": 0}, "mean_difference": 0.93, "mean_absolute_difference_as_percent_of_the_mean_size": 40.9, "mean_absolute_difference_in_changes_between_members_as_percent_of_their_mean_size": 13.0}}}, {"quantity": "the reaction energy, in eV", "methods_and_checks": ["Plane-wave PAW DFT on slabs in the DFT code, with no zero-point terms. A learned potential proposed the structures, r²SCAN+rVV10 converged them, and any other method is a single point on those. This sort of step hasn't been checked against measurements. Where 17 of our saddles' energies from the gas were set against experiments, mostly for small molecules on silicon and metals, r²SCAN+rVV10 was off by 0.38 eV on average (70% of their mean size), and too low in 16. On the same structures the error was 0.30 eV (55%) in rev-vdW-DF2, 0.28 eV (51%) in RPBE. RPBE has no dispersion term, so can put a state that dispersion binds, as it does a large adsorbed molecule, far too high. The methods' agreement is therefore also counted without it."], "members": [{"member": "AlCH₃(g) + NH₂* → NH(AlH(CH₃))*", "note": "Its own record lists a doubt.", "r²SCAN+rVV10": -3.69, "HSE06-D3(BJ)": -3.6, "rev-vdW-DF2": -3.21, "RPBE": -2.74}, {"member": "GaCH₃(g) + NH₂* → NH(GaH(CH₃))*", "note": "Its own record lists a doubt.", "r²SCAN+rVV10": -2.32, "HSE06-D3(BJ)": -2.27, "rev-vdW-DF2": -1.83, "RPBE": -1.32}, {"member": "GaCl(g) + NH₂* → NH(GaHCl)*", "note": "Other bonds changed too, so its value isn't this step's."}, {"member": "GaH(g) + NH₂* → NH(GaH₂)*", "note": "Its own record lists a doubt.", "r²SCAN+rVV10": -2.29, "HSE06-D3(BJ)": -2.19, "rev-vdW-DF2": -1.79, "RPBE": -1.34, "ωB97M-V": -1.93}, {"member": "InCH₃(g) + NH₂* → NH(InH(CH₃))*", "note": "Its own record lists a doubt.", "r²SCAN+rVV10": -1.53, "HSE06-D3(BJ)": -1.51, "rev-vdW-DF2": -1.1, "RPBE": -0.54}], "agreement": {"margin": 0.03, "all methods but RPBE": {"on_each_member's_sign": {"agree": 4, "disagree": 0}, "on_each_pair's_order": {"agree": 5, "disagree": 0, "too_close_to_tell": 1}}, "all methods": {"on_each_member's_sign": {"agree": 4, "disagree": 0}, "on_each_pair's_order": {"agree": 5, "disagree": 0, "too_close_to_tell": 1}}, "HSE06-D3(BJ) against r²SCAN+rVV10": {"on_each_member's_sign": {"agree": 4, "disagree": 0}, "on_each_pair's_order": {"agree": 5, "disagree": 0, "too_close_to_tell": 1}, "mean_difference": 0.065, "mean_absolute_difference_as_percent_of_the_mean_size": 2.6, "mean_absolute_difference_in_changes_between_members_as_percent_of_their_mean_size": 4.3}, "rev-vdW-DF2 against r²SCAN+rVV10": {"on_each_member's_sign": {"agree": 4, "disagree": 0}, "on_each_pair's_order": {"agree": 5, "disagree": 0, "too_close_to_tell": 1}, "mean_difference": 0.475, "mean_absolute_difference_as_percent_of_the_mean_size": 19.3, "mean_absolute_difference_in_changes_between_members_as_percent_of_their_mean_size": 3.4}, "RPBE against r²SCAN+rVV10": {"on_each_member's_sign": {"agree": 4, "disagree": 0}, "on_each_pair's_order": {"agree": 5, "disagree": 0, "too_close_to_tell": 1}, "mean_difference": 0.972, "mean_absolute_difference_as_percent_of_the_mean_size": 39.6, "mean_absolute_difference_in_changes_between_members_as_percent_of_their_mean_size": 2.9}}}]}